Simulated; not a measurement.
{"formula": "HoCuGe", "space_group": "P6_3/mmc", "property": "Seebeck coefficient against doping and temperature", "of": {"carriers": "electrons"}, "method": {"name": "Boltzmann equation at a constant relaxation time, on r²SCAN's bands with spin–orbit coupling", "program": "VASP 6.6.1 and BoltzTraP2 26.3.1", "known_error": "In our tests on six undoped semimetals at 300 K, it had the wrong sign in four, and missed the measured coefficients by 9 to 177 μV/K. In later tests with our DFT code on ScAs and WSi₂, whose bands overlap by over 1 eV, it had the right signs, and missed their small coefficients by up to 7 μV/K. Our only test on a doped crystal whose bands overlap by over 0.1 eV in r²SCAN was Cu₃SbSe₄, which is really a semiconductor, and there it missed measured coefficients by up to 340 μV/K."}, "notes": ["The bands are VASP's, with its own PAW files, since our DFT code can't give spin–orbit coupling with the PAW files that we made to hold 4f in the core. So their gap without the coupling can differ from the ground state's.", "Each mass is that of one parabolic band with as many electrons and the same conductivity or Seebeck coefficient. Those are of the electrons alone, and count the undoped crystal's own among them.", "The values without an axis are for grains of all orientations side by side.", "While one sign of carrier conducts, the coefficient depends on how the relaxation time changes with energy, and not on its length. The second set of values has scattering in proportion to the density of states, which in doped crystals missed measurements by more, nearly always falling short, and sometimes had the wrong sign. Among undoped semimetals it had the measured sign in CoSi, NbP, NbAs, TaAs and ScAs, but on r²SCAN's bands not in Fe₂VAl.", "Doping only moves the Fermi level in the static crystal's bands, which is crude at 10²¹ per cm³. Phonon drag and polarons are left out, and whether the crystal can be so doped or so heated isn't calculated.", "The remaining notes are on the crystal's structure and ground state.", "Ho is calculated as trivalent, with its 4f electrons held in the core, so their moment and levels are left out. Its PAW file is pslibrary's, regenerated with an added f projector that was set by agreement with VASP."], "caution": "Some of these results are doubtful; see the notes after them.", "values": {"net_doping_per_cm3": [1e+18, 1e+19, 1e+20, 1e+21], "seebeck_coefficient_microvolt_per_K": {"300 K": [-13, -13, -13, -15], "600 K": [-25, -25, -26, -30], "900 K": [-33, -33, -34, -40]}, "seebeck_coefficient_with_scattering_by_density_of_states_microvolt_per_K": {"300 K": [33, 33, 33, 22], "600 K": [43, 43, 44, 42], "900 K": [45, 45, 46, 47]}, "seebeck_coefficient_by_axis_microvolt_per_K": {"a": {"300 K": [-15, -15, -14, -14], "600 K": [-26, -26, -26, -25], "900 K": [-31, -31, -32, -33]}, "c": {"300 K": [-5, -6, -7, -23], "600 K": [-22, -22, -25, -53], "900 K": [-41, -41, -44, -72]}}, "conductivity_over_relaxation_time_1e18_per_ohm_m_s": {"300 K": [160, 160, 170, 180], "600 K": [160, 160, 170, 180], "900 K": [170, 170, 170, 180]}, "conductivity_over_relaxation_time_by_axis_1e18_per_ohm_m_s": {"a": {"300 K": [210, 210, 210, 240], "600 K": [210, 210, 210, 230], "900 K": [200, 200, 210, 230]}, "c": {"300 K": [71, 71, 71, 78], "600 K": [78, 78, 79, 89], "900 K": [89, 89, 90, 100]}}, "undoped_seebeck_coefficient_microvolt_per_K": {"300 K": -13, "600 K": -25, "900 K": -33}, "undoped_seebeck_coefficient_with_scattering_by_density_of_states_microvolt_per_K": {"300 K": 33, "600 K": 43, "900 K": 45}, "undoped_seebeck_coefficient_by_axis_microvolt_per_K": {"a": {"300 K": -15, "600 K": -26, "900 K": -31}, "c": {"300 K": -5, "600 K": -22, "900 K": -41}}, "undoped_conductivity_over_relaxation_time_1e18_per_ohm_m_s": {"300 K": 160, "600 K": 160, "900 K": 160}, "undoped_conductivity_over_relaxation_time_by_axis_1e18_per_ohm_m_s": {"a": {"300 K": 210, "600 K": 210, "900 K": 200}, "c": {"300 K": 71, "600 K": 78, "900 K": 89}}, "undoped_carriers_of_each_sign_per_cm3": {"300 K": 1e+21, "600 K": 1.1e+21, "900 K": 1.2e+21}, "fermi_level_above_the_conduction_band_bottom_eV": {"300 K": [0.23, 0.23, 0.24, 0.29], "600 K": [0.21, 0.21, 0.22, 0.28], "900 K": [0.19, 0.19, 0.2, 0.25]}, "conductivity_mass_in_electron_masses": {"300 K": [0.4, 0.4, 0.41, 0.52], "600 K": [0.45, 0.45, 0.46, 0.55], "900 K": [0.52, 0.52, 0.53, 0.6]}, "seebeck_mass_in_electron_masses": {"300 K": [1.5, 1.5, 1.6, 1.9], "600 K": [1.7, 1.7, 1.8, 2.1], "900 K": [1.9, 1.9, 2.0, 2.2]}, "highest_power_factor_over_relaxation_time_1e10_W_per_m_K2_s": {"300 K": 4.1, "600 K": 16, "900 K": 29}, "doping_at_that_power_factor_per_cm3": {"300 K": 1e+21, "600 K": 1e+21, "900 K": 1e+21}, "seebeck_coefficient_at_that_power_factor_microvolt_per_K": {"300 K": -15, "600 K": -30, "900 K": -40}, "overlap_of_these_bands_eV": 1.36}, "structure": {"cell": {"a": 4.169, "c": 7.443}, "sites": [["Ho", "2a", 0, 0, 0], ["Cu", "2c", "1/3", "2/3", 0.25], ["Ge", "2d", "1/3", "2/3", 0.75]], "relaxed_in": "r²SCAN", "starting_structure": "a calculated one from the Materials Project"}, "ground_state": {"method": "r²SCAN", "program": "our DFT code", "energy_above_hull_meV_per_atom": 0, "magnetic_order_without_4f_moments": "none"}, "notes_on_the_results": {"notes": ["The undoped crystal's own electrons and holes change the coefficient by 10 μV/K or more up to 10²¹ per cm³ at 300 K, up to 10²¹ at 600 K and up to 10²¹ at 900 K, and the second set's often at heavier doping and lower temperature too. Those values hang on the overlap, and on giving electrons and holes the same relaxation time. r²SCAN can close a real gap. In our DFT code and without spin–orbit coupling, HSE06 gives these bands no gap.", "The bands have an overlap of 1.36 eV, against an overlap of 1.37 eV without spin–orbit coupling. A narrow gap or an overlap can change much with the method, and these results with it. The 4f electrons of Ho are held in the core. That leaves out their moments, which would scatter the carriers, and their levels, which may lie in the gap and trap them.", "Within 0.3 eV of their bottom, the conduction bands have minima at M (3 valleys). Valleys with a barrier of under 15 meV between them count as one.", "BoltzTraP2 interpolated the bands from 713 k-points that symmetry leaves distinct, and misses further points in and around the overlap by about 4 meV.", "If the real crystal has a gap, even HSE06 may leave it too narrow or closed, since the structure was relaxed without one, which can move the bonds that set it.", "The undoped values hang on the overlap, and the coefficient above all on the assumption that electrons and holes have the same relaxation time. At 300, 600 and 900 K the two sets disagree even in its sign, so the bands alone don't settle it.", "The highest power factor is sought among the dopings of 10¹⁷ to 10²¹ per cm³ that give the coefficient the carriers' own sign, and leave the Fermi level within 0.5 eV of the overlap. At 300, 600 and 900 K it is still rising at one of those limits. At 300, 600 and 900 K its coefficient is under 100 μV/K in size, so the carriers' own conduction of heat would leave a poor thermoelectric."]}, "run_times": {"this_property": ["VASP, r²SCAN single point, 2 runs (6 atoms): 25 s (75 k-points, light settings) and 2.3 min (600 k-points) on 4 vCPUs (Intel Xeon).", "VASP, r²SCAN single point with band energies (6 atoms, 600 k-points, bands at 108 k-points): 93 s on 16 vCPUs (AMD EPYC).", "VASP, r²SCAN+SOC single point with band energies, 4 runs (6 atoms, 600 k-points): from 13 min (bands at 36 k-points) to 34 min (bands at 247 k-points) on 16 vCPUs (AMD EPYC), summing to 92 min.", "BoltzTraP2, band interpolation and Boltzmann transport (6 atoms, 22 bands, 713 irreducible k-points): 45 s on 4 vCPUs (Intel Xeon).", "BoltzTraP2, band interpolation and search for valleys (6 atoms, 22 bands, 713 irreducible k-points): 36 s on 4 vCPUs (Intel Xeon).", "Together these used 25 vCPU-hours."]}}